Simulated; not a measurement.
{"formula": "In2S3", "space_group": "C2/m", "property": "Bader charges", "method": {"name": "r²SCAN+rVV10, with Bader's analysis of the density", "program": "our DFT code", "known_error": "In our tests on over 100 crystals, our DFT code's and VASP's mean charges of an element differed by 0.01 e in the median, and by about 0.3 e at most, in perchlorates, where our DFT code's match a calculation with all the electrons."}, "notes": ["Sites are numbered by element in the order of the structure's list, and are given only where an element's atoms differ by 0.05 e or more.", "A Bader charge is not an oxidation state: in a salt it's usually smaller, and in an alloy it also counts how the atoms share the space.", "Our own script averages the atoms' charges, and gives any maximum of the density on a bond between two like atoms of a non-metal or metalloid to those atoms."], "caution": "The crystal's structure or ground state is in some doubt; see the notes after the results.", "structure": {"cell": {"a": 13.054, "b": 3.811, "c": 10.194, "beta": 92.98}, "sites": [["In", "4i", 0.0752, 0, 0.3154], ["In", "4i", 0.342, 0, 0.1084], ["S", "4i", 0.1145, 0, 0.7364], ["S", "4i", 0.1465, 0, 0.077], ["S", "4i", 0.3562, 0, 0.5709]], "relaxed_in": "r²SCAN+rVV10", "starting_structure": "a calculated one from the Alexandria database"}, "values": {"mean_charges_e": {"In": 1.34, "S": -0.89}, "charges_of_unlike_sites_e": {"In1": 1.3, "In2": 1.37, "S1": -0.85, "S2": -1.0, "S3": -0.83}, "mean_basin_volumes_Å3": {"In": 18.6, "S": 29.8}}, "ground_state": {"method": "r²SCAN+rVV10", "program": "our DFT code", "energy_above_hull_meV_per_atom": 131, "magnetic_order": "none"}, "notes_on_the_results": {"notes": ["The remaining notes are on the crystal's structure and ground state.", "The crystal lies 131 meV per atom above another structure of this formula, a measured one (COD 4000813) in space group I4_1/amd.", "At its size, the gap in r²SCAN+rVV10 is typically 20 to 40% too narrow, by our tests, and can be under half the real one."]}, "run_times": {"this_property": ["Our DFT code, r²SCAN+rVV10 single point with Bader charges (10 atoms, 160 k-points): 5 s on 16 vCPUs (AMD EPYC)."]}}